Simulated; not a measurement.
{"formula": "Y3RhPd2InSn2", "space_group": "Amm2", "property": "orbital make-up of the electronic states", "method": {"name": "r²SCAN, with Löwdin's projections of the states", "program": "our DFT code", "known_error": "In our tests on 61 crystals, our DFT code and VASP agreed within 0.05 eV on a centre and 1 point on a share nine times in ten, but another choice of orbitals often changes a share by 10 to 60% of itself, and typically moves a centre by 0.1 eV, or by 0.3 for an early metal's d and 0.7 for a metal's p."}, "notes": ["Our DFT code projects the states on free atoms' orbitals, made orthogonal by Löwdin's method, and our own script averages over energy, so counts and shares are approximate.", "A shell's centre is the mean energy of the middle 80% of its filled states, over all its element's atoms, and its marks are the means around their 10% and 90% points. Its count includes its share of the bonds, so a formally empty shell has one too.", "Energies are from the Fermi level, and states are counted down to −12 eV, or −17 for Y 4d, In 5s, In 5p, Sn 5s and Sn 5p. A shell may have gaps between its marks, so its centre is a mean and needn't be a level. Weight in a distant band can pull a mark far out, and the centre too.", "Densities of states are of both spins, and are converged to about 5%, except beside narrow peaks and in dips. Those at the Fermi level are averaged over about 0.1 eV, so beside a steep edge they take in its tail.", "The rest of the states lies in shells that aren't named, such as most elements' outer s, or in no orbital, as between the atoms. Most metals' empty p shells aren't projected on, so their neighbours' counts and shares take in part of that weight.", "The d shell of Y is wide enough to take in part of the neighbours' states, so its weight in the filled states and at the Fermi level can be too high.", "These states are calculated without spin–orbit coupling, which would split In 5p and Sn 5p."], "values": {"filled_shells": {"Y 4d": {"electrons_per_atom": 2.0, "centre_eV": -2.33, "lower_mark_eV": -5.8, "upper_mark_eV": -0.3}, "Rh 4d": {"electrons_per_atom": 8.5, "centre_eV": -2.36, "lower_mark_eV": -4.0, "upper_mark_eV": -1.0}, "Pd 4d": {"electrons_per_atom": 9.3, "centre_eV": -3.38, "lower_mark_eV": -4.1, "upper_mark_eV": -2.4}, "In 5s": {"electrons_per_atom": 1.1, "centre_eV": -5.8, "lower_mark_eV": -7.1, "upper_mark_eV": -2.1}, "In 5p": {"electrons_per_atom": 2.3, "centre_eV": -2.23, "lower_mark_eV": -5.3, "upper_mark_eV": -0.3}, "Sn 5s": {"electrons_per_atom": 1.3, "centre_eV": -7.8, "lower_mark_eV": -9.2, "upper_mark_eV": -3.6}, "Sn 5p": {"electrons_per_atom": 2.9, "centre_eV": -2.77, "lower_mark_eV": -5.0, "upper_mark_eV": -0.5}}, "states_at_the_fermi_level_per_eV_per_atom": 0.47, "mean_states_per_eV_per_atom_in_ranges_from_the_fermi_level": {"−1.5 to 0 eV": 0.59, "−0.3 to 0 eV": 0.7, "0 to 0.3 eV": 0.43, "0 to 1.5 eV": 0.39}, "shares_at_the_fermi_level_percent": {"Y 4d": 44, "Sn 5p": 17, "In 5p": 11, "Rh 4d": 8, "Pd 4d": 5, "Sn 5s": 1, "the rest": 13}, "states_at_the_fermi_level_per_eV_per_atom_of_its_element": {"Y 4d": 0.62, "Rh 4d": 0.36, "Pd 4d": 0.11, "In 5s": 0.018, "In 5p": 0.48, "Sn 5s": 0.014, "Sn 5p": 0.36}}, "structure": {"cell": {"a": 3.8, "b": 13.3, "c": 7.641}, "sites": [["Y", "2a", 0, 0, 0], ["Y", "4d", 0, 0.2002, 0.3929], ["Rh", "2a", 0, 0, 0.6049], ["Pd", "4e", 0.5, 0.1675, 0.0935], ["In", "2b", 0.5, 0, 0.335], ["Sn", "4e", 0.5, 0.1299, 0.7229]], "relaxed_in": "r²SCAN", "starting_structure": "a calculated one from the Open Quantum Materials Database"}, "ground_state": {"method": "r²SCAN", "program": "our DFT code", "energy_above_hull_meV_per_atom": 1, "magnetic_order": "none"}, "notes_on_the_results": {"notes": ["Within 1.5 eV of the Fermi level the density of states, per eV and atom and averaged over about 0.1 eV, is highest (0.79) at −0.25 eV. Within 1.5 eV of the Fermi level it is lowest (0.28) at +0.90 eV."]}, "run_times": {"this_property": ["Our DFT code, r²SCAN single point with density of states (9 atoms, 324 k-points, 1,700-point k-mesh for the density of states): 50 s on 16 vCPUs (AMD EPYC)."]}}